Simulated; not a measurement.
{"formula": "La3Pd2Zn9", "space_group": "Immm", "property": "optical response and colour of a metal", "method": {"name": "r²SCAN", "program": "dft", "known_error": "In our tests on 21 metals, its reflectance near 633 nm missed the measured one by 4 percentage points in the median, but by 19 to 28 in copper, TiN and AuAl₂, and in an earlier test by 38 in VN."}, "notes": ["The spectrum is that of independent particles, without local fields or spin–orbit coupling. The free electrons' damping isn't calculated, but taken as 0.1 eV. The transitions between bands are smeared by 0.1 eV, and their lifetimes, which would smooth peaks and dips, are left out.", "A reflectance is a flat surface's at normal incidence, and the colour is that of its mirror reflection in daylight. They and ε are means over polarisations. The film is free-standing and has that mean ε, and the sunlight is AM1.5G. The sphere is far smaller than the wavelength, and a value for a range is a mean over photon energy.", "r²SCAN misplaces the f levels of La, so the transitions from or to them are unreliable.", "The lowest plasmon is taken as the first energy at which ε₁ rises through zero with an ε₂ under 2, or under 5 if that zero is sharp. The strongest peak of energy loss can lie far higher. Over 8 eV ε₁ often grazes zero, so the plasmon can be many eV wide, and another zero could have counted. Its energy hasn't been tested against measurement."], "values": {"unscreened_plasma_energy_of_free_electrons_eV": 3.51, "least_unscreened_plasma_energy_over_polarisations_eV": 2.73, "polarisation_of_plasmon_and_onset": "along a", "lowest_plasmon_eV": 12.5, "interband_onset_eV": null, "reflectance_percent": {"450 nm": 58, "550 nm": 59, "633 nm": 63, "650 nm": 63}, "permittivity_at_633_nm": {"ε1": -8.6, "ε2": 17}, "interband_ε2": {"0.5 eV": 104, "0.75 eV": 74, "1 eV": 51, "1.25 eV": 35, "1.5 eV": 25, "2 eV": 16, "3 eV": 9.3, "5 eV": 7.5}, "plasmonic_quality_−ε1/ε2_at_633_nm": 0.5, "colour_CIELAB": {"L*": 82, "a*": 0, "b*": 1, "C*": 1}, "sunlight_absorbed_by_an_opaque_piece_percent": 34, "daylight_through_a_10_nm_film_percent": 26, "width_of_hyperbolic_range_eV": 0.0, "absorption_of_a_small_sphere_in_water_um2_per_um3": {"400 to 700 nm": 20, "700 to 1350 nm": 4.3}, "mean_interband_ε2_from_800_to_2500_nm": 54}, "structure": {"cell": {"a": 4.402, "b": 9.093, "c": 13.353}, "sites": [["La", "2a", 0, 0, 0], ["La", "4i", 0, 0, 0.305], ["Pd", "4h", 0, 0.2087, 0.5], ["Zn", "2d", 0.5, 0, 0.5], ["Zn", "8l", 0, 0.2844, 0.1255], ["Zn", "8l", 0, 0.3547, 0.3323]], "relaxed_in": "r²SCAN", "starting_structure": "a calculated one from the Alexandria database"}, "ground_state": {"method": "r²SCAN", "program": "dft", "energy_above_hull_meV_per_atom": 30, "magnetic_order": "none"}, "notes_on_the_results": {"notes": ["The free electrons' plasma energy is 3.51 eV (4.3 along a, 2.7 along b and 3.3 along c). The plasmon is given for light polarised along a, where the crystal conducts best. That polarisation's ε₁ first rises through zero at 4.13 eV, but with an ε₂ of 5.5 that is too damped to count as a plasmon. The lowest zero that is sharp, or has little loss, is the plasmon at 12.50 eV.", "For light polarised along a, the ε₂ of the transitions between bands is already over 1 at 0.3 eV, the lowest energy that is looked at, so no onset is given. A clear window, in which it stays under 1 just above the plasmon, is looked for only where the plasmon lies under 5 eV.", "At 633 nm, depending on the polarisation, it reflects 61% along a, 62% along b and 66% along c, a contrast of 5 points.", "The absorption of a small sphere of it in water has no strong, clear peak between 0.5 and 5 eV, but rises to 71 μm² per μm³ by 5 eV. The sphere's plasmon needs ε₁ near −3.5 and a small ε₂.", "From 4.13 eV to 4.92 eV, ε₁ is negative for one polarisation and positive for another, and that is the widest of several such stretches. But to count as hyperbolic it has to be larger in size than ε₂ in both, and no such range is 0.05 eV wide. Within that stretch it comes nearest at 4.56 eV, where ε is 2.1 + 7.1i along a, −2.6 + 6.2i along b and −1.3 + 7.5i along c."]}, "run_times": {"this_property": ["r²SCAN single point with independent-particle optics (14 atoms, 288 k-points, 144-point k-mesh for the optics, 215 bands, k·p interpolation between the k-points): 66 s on 16 vCPUs (AMD EPYC)."]}}